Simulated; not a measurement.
{"formula": "MgZnO2", "space_group": "I-42d", "property": "Pockels effect", "method": {"name": "r²SCAN perturbation theory for χ⁽²⁾, the Raman tensors, the Born charges and the vibrations at Γ, in a clamped cell at 0 K and at low optical frequency", "program": "The DFT code, with our own scripts for combining those by Veithen, Gonze and Ghosez's formula", "known_error": "In our tests on ten bulk crystals with gaps over 1.5 eV in r²SCAN, a main entry was typically 16% from the measured one and 0.6 to 1.3 times it, but three or four times off against films of AlN and GaN, and other entries were rougher."}, "notes": ["r is in Voigt's notation, with x, y and z along a, b and c. Symmetry gives the entries that aren't listed, and all change sign in the inverted crystal.", "Each largest value is over all polarisations of the light and directions of the field. The field's sense, which isn't given, is the one that makes r positive, and its parts' signs follow that.", "A field E changes the refractive index n by −n³rE/2.", "r²SCAN can make the gap of an oxide of Zn far too narrow and the electrons' response too large, as in our tests it made ZnO's d₃₃ three times what Zu et al. (arXiv:2304.14532) measured.", "The remaining notes are on the crystal's structure and ground state.", "The gap in r²SCAN is typically 20 to 30% too narrow, by our tests."], "caution": "The crystal's structure or ground state is in some doubt; see the notes after the results.", "structure": {"cell": {"a": 4.541, "c": 9.161}, "sites": [["Mg", "4a", 0, 0, 0], ["Zn", "4b", 0, 0, 0.5], ["O", "8d", 0.2472, 0.25, 0.125]], "relaxed_in": "r²SCAN", "starting_structure": "a calculated one from the Alexandria database"}, "values": {"largest_r_pm_per_V": 2.06, "largest_n3r_pm_per_V": 13.0, "largest_n3r_over_the_permittivity_along_the_field_pm_per_V": 1.87, "of_the_largest_r": {"light_polarised": "at θ = 56° from z and φ = 45° from x", "field": "at θ = 52° from z and φ = 45° from x", "electrons_part_pm_per_V": 1.19, "ions_part_pm_per_V": 0.87, "clamped_permittivity_along_the_field": 6.98, "vibrations_that_give_most": [{"frequency_cm-1": 441, "part_pm_per_V": 0.41, "kinetic_energy": "82% on O and 10% on Mg"}, {"frequency_cm-1": 445, "part_pm_per_V": 0.33, "kinetic_energy": "80% on O and 12% on Mg"}]}, "r_pm_per_V": {"r63": 1.83, "r41": 1.76}, "electrons_parts_pm_per_V": {"r63": 1.04, "r41": 1.02}, "ions_parts_pm_per_V": {"r63": 0.8, "r41": 0.73}, "refractive_indices_for_light_polarised": {"across c": 1.846, "along c": 1.858}}, "ground_state": {"method": "r²SCAN", "program": "dft", "energy_above_hull_meV_per_atom": 69, "magnetic_order": "none"}, "notes_on_the_results": {"notes": ["The electrons' response keeps r²SCAN's own gap, which is about 2.6 eV on its k-mesh, though a mesh can miss the band edges. The cell is clamped, as above its acoustic resonances, so the part that a piezoelectric strain adds is left out.", "The product n³r is largest for about the same light and field as r.", "The ratio of n³r to the clamped permittivity along the field is largest for about the same light and field as r.", "The remaining notes are on the crystal's structure and ground state.", "Another structure of this formula, one from the Materials Project in space group R-3m, lies 19 meV per atom below the crystal."]}, "run_times": {"this_property": ["r²SCAN DFPT Raman tensors and χ⁽²⁾ with their ground state (8 atoms, 5×5×5 k-mesh, 7×7×7 k-mesh for the density and further k-points of its own for the field's response): 27 s on 16 vCPUs (AMD EPYC).", "r²SCAN DFPT Γ-point phonons, permittivity and Born charges with their ground state (8 atoms, 147 k-points, further k-points of its own for the field's response): 16 s on 16 vCPUs (AMD EPYC).", "Together these used 11 vCPU-minutes."]}}